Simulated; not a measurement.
{"material": "amorphous Dy₂Zr₂O₇ on monolayer MoS₂", "family": "amorphous insulators on monolayer channels", "design": {"channel": "MoS2", "host": "Zr", "guest": "Dy", "share": 0.5, "nitrogen": 0}, "what": "one periodic stack of amorphous Dy₂Zr₂O₇ and monolayer MoS₂, with two interfaces", "formula": "Dy20Mo12Zr20H8O74S24", "method": "A stack is periodic, with one perfect trigonal prismatic sheet of 12 formula units between the two faces of a film of the insulator. The film was melted and quenched alone by the learned potential PET-MAD, with every mass set to 25 u, and four hydrogens on each face, which extra anions balance (two H₂O in an oxide). Restraints kept it within 21 Å, the anions apart, and each hydrogen on an anion near its face. That potential, with D3's dispersion, laid the sheet on the film and set the stack's height. Then r²SCAN+rVV10 relaxed its atoms for up to about eight steps at Γ, and r²SCAN at one other k-point lined up the sheet and the film's middle by the potentials at their atoms. The insulator's edges are medians over 6 cells of the glass alone, which PET-MAD quenched and r²SCAN relaxed. They are from PBE0 with 1/ε∞ of exact exchange, in one snapshot of PET-MAD's zero-point and 300 K vibrations. The sheet is cut from the 2H crystal, as r²SCAN+rVV10 relaxes that. Its edges are the free sheet's in HSE06, each moved as spin–orbit coupling moves r²SCAN's. The code is our DFT code, but for the crystal, the spin–orbit shifts and the glass's ε∞, which are VASP's.", "check_against_measurements": {"summary": "This method failed its check, against 20 barriers for holes by photoemission on MoS₂ and WS₂ of one or more layers. A change of insulator was 1.31 eV off (root mean square), where 0.5 was allowed and predicting no change gives 1.28. The values were 1.0 eV off, and the worst, one each of TiO₂ and ZnO, 2.5 eV. Three changes of channel on silica were 0.95 eV off, against 0.57. Six conduction edges by internal photoemission were from 0.4 eV too low to 1.4 eV too high. These figures are from before hydrogen was tethered to the anions in the melt. The channel's gap, which the barrier for electrons subtracts, is unchecked, as are the density, the permittivity and the bonds.", "properties": {}}, "known_limit": "Where our DFT code holds a lanthanide's 4f shell in the core, it uses pslibrary's PAW files with an added f projector. That projector was set by agreement with VASP, so a repeat in VASP isn't wholly independent.", "caveats": ["The barriers rest on the dipoles of the film's faces, which the potential and the assumed amount of hydrogen set, and the standard errors leave that out. The potential feels no long-range field, and nothing keeps a film unpolarised. So a stack's barriers are for the film's middle, between faces whose own can differ by 2 eV. An insulator that is grown on a sheet may meet it quite differently, and its screening of the sheet's gap isn't included.", "A stack has a gap if r²SCAN gives it over 0.3 eV at its one k-point. The others are averaged in, and the mean is unsound if they are the majority.", "The learned potential treated Dy as Y. DFT has Dy with its 4f shell in the core, so the edges leave out any 4f levels.", "By our own rule, a cell is partly crystallised if its cations' strongest Bragg peak is over half a perfect crystal's. Glassy ones have 0.15 to 0.4 of it, and some lie between.", "The hybrid's gaps of these glasses can miss those of real films by about 2 eV either way. Silica's is 9.9 eV against a measured 8.9 (Afanas'ev and Stesmans, 2000).", "The quick quench leaves defects in some films, such as molecules of water, or silicon with under four anions."], "against_photoemission": "This very pair wasn't compared. In the check's ZrO₂ on monolayer MoS₂, the barrier for holes is 1.51 eV below one group's measured value. In the check's ZrO₂ on multilayer MoS₂, the barrier for holes is 0.23 eV above one group's measured value. Those two groups' measurements conflict by about 1.7 eV, once the calculated change with thickness is allowed for. This design may miss by another amount.", "this_stack": {"electron_barrier_ev": 3.121, "hole_barrier_ev": 0.568, "r2scan_gap_at_one_k_point_ev": 1.642}, "mean_of_all_stacks": {"electron_barrier_ev": 2.941, "hole_barrier_ev": 0.747, "percent_with_a_gap": 100.0}, "partly_crystallised": false, "strongest_bragg_peak_of_the_cations": 0.317, "closest_pair_across_without_hydrogen": {"atoms": "S–O", "angstrom": 3.07}, "hydrogens_on_no_anion": 0, "oxygens_with_two_or_more_hydrogens": 1, "quench_ps": 14.1, "structure_from_learned_potential": {"lattice_angstrom": [[11.0, 0.0, 0.0], [-5.5, 9.526, 0.0], [0.0, 0.0, 25.312]], "sites_fractional": [["Mo", 0.1648, 0.678, 0.0558], ["S", 0.8321, 0.3448, 0.996], ["S", 0.8317, 0.3443, 0.1188], ["Mo", 0.3318, 0.0125, 0.0554], ["S", 0.997, 0.6776, 0.9951], ["S", 0.0001, 0.6797, 0.1181], ["Mo", 0.1648, 0.1786, 0.0566], ["S", 0.8321, 0.8461, 0.9949], ["S", 0.831, 0.8444, 0.1182], ["Mo", 0.3311, 0.5103, 0.0556], ["S", 0.9983, 0.1784, 0.9955], ["S", 0.9985, 0.1782, 0.1186], ["Mo", 0.499, 0.8466, 0.0548], ["S", 0.1636, 0.5098, 0.9947], ["S", 0.1661, 0.5124, 0.1177], ["Mo", 0.497, 0.3429, 0.0571], ["S", 0.1639, 0.012, 0.9948], ["S", 0.1652, 0.0124, 0.1166], ["Mo", 0.666, 0.6788, 0.0562], ["S", 0.3318, 0.3432, 0.995], ["S", 0.3318, 0.3456, 0.1182], ["Mo", 0.8315, 0.0115, 0.0569], ["S", 0.4991, 0.6778, 0.9941], ["S", 0.4981, 0.6801, 0.1152], ["Mo", 0.6646, 0.1777, 0.0569], ["S", 0.3308, 0.845, 0.9938], ["S", 0.3327, 0.8466, 0.1156], ["Mo", 0.8324, 0.5113, 0.0575], ["S", 0.4995, 0.1789, 0.995], ["S", 0.4973, 0.1767, 0.1181], ["Mo", 0.9976, 0.8449, 0.0563], ["S", 0.6647, 0.5092, 0.9967], ["S", 0.6642, 0.5118, 0.1183], ["Mo", 0.9985, 0.3442, 0.0571], ["S", 0.6669, 0.0138, 0.9947], ["S", 0.6636, 0.0105, 0.1179], ["O", 0.2544, 0.6211, 0.3174], ["Dy", 0.8674, 0.0117, 0.637], ["Zr", 0.5836, 0.0617, 0.582], ["O", 0.1533, 0.4282, 0.3946], ["O", 0.93, 0.9687, 0.2418], ["O", 0.9807, 0.4084, 0.7338], ["O", 0.1767, 0.9614, 0.6101], ["O", 0.1218, 0.1126, 0.7335], ["O", 0.5545, 0.6577, 0.3258], ["O", 0.8973, 0.8683, 0.5737], ["O", 0.7008, 0.5483, 0.2655], ["Dy", 0.7677, 0.7748, 0.2799], ["O", 0.5243, 0.5121, 0.7951], ["Dy", 0.7906, 0.7128, 0.4997], ["O", 0.7341, 0.0785, 0.4023], ["O", 0.9269, 0.6197, 0.4626], ["O", 0.9491, 0.7853, 0.3332], ["Dy", 0.011, 0.9837, 0.3862], ["Zr", 0.1672, 0.3147, 0.4579], ["O", 0.7547, 0.0434, 0.572], ["O", 0.172, 0.9513, 0.2368], ["O", 0.8287, 0.8967, 0.8011], ["O", 0.1343, 0.7275, 0.3908], ["Dy", 0.4986, 0.7058, 0.6524], ["O", 0.3598, 0.7354, 0.7118], ["Zr", 0.6872, 0.2346, 0.418], ["O", 0.9252, 0.8729, 0.6828], ["O", 0.2021, 0.396, 0.7901], ["Zr", 0.448, 0.7795, 0.2887], ["O", 0.4277, 0.5876, 0.4299], ["O", 0.972, 0.4108, 0.5987], ["O", 0.4992, 0.2055, 0.5707], ["Zr", 0.6749, 0.9558, 0.7682], ["O", 0.3219, 0.9806, 0.6916], ["O", 0.6787, 0.8384, 0.4758], ["O", 0.7662, 0.6419, 0.8856], ["O", 0.9772, 0.2283, 0.6692], ["O", 0.4312, 0.2977, 0.6655], ["O", 0.3093, 0.7376, 0.4721], ["Dy", 0.5474, 0.4372, 0.583], ["O", 0.7954, 0.9047, 0.355], ["Zr", 0.2811, 0.6472, 0.3993], ["O", 0.3718, 0.5331, 0.5949], ["O", 0.7486, 0.4193, 0.3766], ["Zr", 0.4438, 0.163, 0.4931], ["O", 0.7295, 0.6565, 0.4127], ["O", 0.2841, 0.7455, 0.2314], ["O", 0.201, 0.0499, 0.3335], ["O", 0.0781, 0.6965, 0.5574], ["Dy", 0.2268, 0.7989, 0.6225], ["O", 0.0026, 0.9023, 0.4719], ["O", 0.5532, 0.7595, 0.806], ["O", 0.2256, 0.3183, 0.261], ["Dy", 0.7557, 0.3844, 0.2883], ["Dy", 0.9794, 0.5975, 0.755], ["O", 0.5848, 0.0833, 0.5012], ["O", 0.5123, 0.9882, 0.7803], ["O", 0.0074, 0.1487, 0.3258], ["Dy", 0.8851, 0.6876, 0.6321], ["O", 0.7894, 0.4744, 0.6892], ["O", 0.1196, 0.8398, 0.7775], ["Dy", 0.4714, 0.4522, 0.277], ["O", 0.775, 0.5419, 0.5656], ["Zr", 0.2533, 0.1175, 0.6681], ["Dy", 0.9065, 0.4738, 0.525], ["O", 0.9694, 0.552, 0.3125], ["Zr", 0.7829, 0.0865, 0.3223], ["O", 0.8169, 0.667, 0.7663], ["Zr", 0.6229, 0.7772, 0.3984], ["O", 0.4163, 0.5314, 0.7067], ["Zr", 0.4219, 0.1227, 0.3342], ["O", 0.4558, 0.3324, 0.3484], ["O", 0.8518, 0.1398, 0.7791], ["O", 0.4689, 0.8118, 0.3728], ["O", 0.1934, 0.4605, 0.5114], ["O", 0.8522, 0.2967, 0.4712], ["O", 0.3317, 0.2782, 0.4684], ["O", 0.6827, 0.1746, 0.6476], ["O", 0.2277, 0.6674, 0.7989], ["Dy", 0.8171, 0.0792, 0.4854], ["O", 0.6514, 0.9302, 0.2754], ["Dy", 0.1432, 0.3575, 0.5899], ["O", 0.9143, 0.5299, 0.8464], ["Zr", 0.3222, 0.8693, 0.7527], ["Dy", 0.4211, 0.6491, 0.516], ["Zr", 0.3693, 0.5787, 0.7736], ["O", 0.1382, 0.1598, 0.6162], ["O", 0.4773, 0.644, 0.2339], ["Dy", 0.152, 0.7812, 0.2967], ["O", 0.4624, 0.1191, 0.4131], ["Zr", 0.8601, 0.3423, 0.6644], ["O", 0.6212, 0.3474, 0.4719], ["Dy", 0.1479, 0.7934, 0.4777], ["Dy", 0.5294, 0.4469, 0.4225], ["O", 0.648, 0.613, 0.6458], ["Zr", 0.0369, 0.2597, 0.7482], ["Zr", 0.694, 0.6858, 0.8205], ["O", 0.8795, 0.2724, 0.2813], ["O", 0.0517, 0.1813, 0.5284], ["O", 0.0614, 0.6908, 0.6787], ["O", 0.2529, 0.0029, 0.5117], ["Zr", 0.1143, 0.1026, 0.2686], ["Zr", 0.9835, 0.9021, 0.7556], ["O", 0.6402, 0.1781, 0.3327], ["O", 0.4891, 0.243, 0.258], ["O", 0.5632, 0.5604, 0.5148], ["Dy", 0.097, 0.3895, 0.3087], ["O", 0.3778, 0.9323, 0.3077], ["Zr", 0.0903, 0.0166, 0.5464], ["O", 0.0041, 0.1433, 0.4318], ["O", 0.4483, 0.8502, 0.5958], ["O", 0.6812, 0.9067, 0.6934], ["Dy", 0.5855, 0.471, 0.714], ["Zr", 0.9071, 0.6202, 0.381], ["H", 0.129, 0.9192, 0.2027], ["H", 0.4706, 0.1897, 0.2258], ["H", 0.4365, 0.6389, 0.1997], ["H", 0.3114, 0.8177, 0.205], ["H", 0.9084, 0.455, 0.8678], ["H", 0.8627, 0.5694, 0.8655], ["H", 0.1992, 0.6612, 0.8352], ["H", 0.7306, 0.6076, 0.9207]]}, "structure_after_r2scan": {"lattice_angstrom": [[11.0, 0.0, 0.0], [-5.5, 9.526, 0.0], [0.0, 0.0, 25.312]], "sites_fractional": [["Mo", 0.159, 0.7355, 0.0628], ["S", 0.8258, 0.4031, 0.0013], ["S", 0.8253, 0.4015, 0.125], ["Mo", 0.3252, 0.0694, 0.0622], ["S", 0.9919, 0.7354, 0.0016], ["S", 0.9927, 0.7358, 0.1249], ["Mo", 0.1585, 0.2361, 0.0626], ["S", 0.8262, 0.9025, 0.0007], ["S", 0.8245, 0.9021, 0.1245], ["Mo", 0.3259, 0.5695, 0.0625], ["S", 0.992, 0.2358, 0.0009], ["S", 0.9918, 0.2351, 0.1247], ["Mo", 0.4926, 0.9033, 0.0616], ["S", 0.1586, 0.5687, 0.001], ["S", 0.1588, 0.5684, 0.1244], ["Mo", 0.4917, 0.402, 0.063], ["S", 0.1577, 0.0689, 0.001], ["S", 0.159, 0.0706, 0.1244], ["Mo", 0.6591, 0.7365, 0.0623], ["S", 0.3258, 0.4024, 0.001], ["S", 0.3252, 0.4024, 0.1244], ["Mo", 0.8256, 0.0687, 0.0626], ["S", 0.4923, 0.7357, 0.0003], ["S", 0.4933, 0.7386, 0.1234], ["Mo", 0.659, 0.2357, 0.0627], ["S", 0.3244, 0.9022, 0.0004], ["S", 0.3269, 0.9039, 0.1233], ["Mo", 0.8257, 0.5689, 0.0635], ["S", 0.4925, 0.2361, 0.0009], ["S", 0.4918, 0.2348, 0.1243], ["Mo", 0.9916, 0.9024, 0.0631], ["S", 0.6587, 0.5682, 0.002], ["S", 0.6583, 0.5698, 0.1248], ["Mo", 0.9921, 0.402, 0.0628], ["S", 0.6601, 0.0703, 0.0005], ["S", 0.6586, 0.0685, 0.1243], ["O", 0.2446, 0.6012, 0.3161], ["Dy", 0.8609, 0.994, 0.6351], ["Zr", 0.5828, 0.0405, 0.5831], ["O", 0.1567, 0.4028, 0.3923], ["O", 0.9309, 0.944, 0.2394], ["O", 0.9986, 0.3995, 0.7267], ["O", 0.1359, 0.9361, 0.6164], ["O", 0.1332, 0.101, 0.7231], ["O", 0.5537, 0.6436, 0.3216], ["O", 0.894, 0.8588, 0.5697], ["O", 0.6935, 0.5245, 0.2656], ["Dy", 0.7701, 0.7525, 0.2808], ["O", 0.5392, 0.5093, 0.7931], ["Dy", 0.7899, 0.6966, 0.4997], ["O", 0.7243, 0.0461, 0.4023], ["O", 0.9187, 0.5977, 0.4614], ["O", 0.9465, 0.7628, 0.3313], ["Dy", 0.0071, 0.9604, 0.3857], ["Zr", 0.1661, 0.2896, 0.4564], ["O", 0.744, 0.01, 0.5702], ["O", 0.1704, 0.9274, 0.236], ["O", 0.8416, 0.8876, 0.798], ["O", 0.1275, 0.7032, 0.39], ["Dy", 0.5024, 0.6902, 0.6491], ["O", 0.3781, 0.7218, 0.7115], ["Zr", 0.6794, 0.2049, 0.4189], ["O", 0.9095, 0.8481, 0.6814], ["O", 0.2132, 0.3844, 0.7856], ["Zr", 0.4438, 0.7577, 0.2876], ["O", 0.4316, 0.5697, 0.4266], ["O", 0.9697, 0.3943, 0.5911], ["O", 0.5001, 0.1843, 0.5734], ["Zr", 0.6804, 0.9442, 0.7635], ["O", 0.3456, 0.9728, 0.678], ["O", 0.673, 0.8149, 0.475], ["O", 0.7835, 0.6312, 0.8842], ["O", 0.0017, 0.2197, 0.6592], ["O", 0.4593, 0.2916, 0.669], ["O", 0.3016, 0.7113, 0.4708], ["Dy", 0.5371, 0.4219, 0.5839], ["O", 0.794, 0.8831, 0.3533], ["Zr", 0.277, 0.6225, 0.3984], ["O", 0.3808, 0.5197, 0.5914], ["O", 0.7375, 0.3955, 0.3784], ["Zr", 0.4403, 0.1403, 0.4962], ["O", 0.729, 0.6395, 0.4107], ["O", 0.2887, 0.74, 0.2285], ["O", 0.1969, 0.0283, 0.3342], ["O", 0.0543, 0.6812, 0.5559], ["Dy", 0.2287, 0.8018, 0.6109], ["O", 0.0149, 0.8885, 0.4709], ["O", 0.5683, 0.7533, 0.8039], ["O", 0.2208, 0.2932, 0.2598], ["Dy", 0.7473, 0.3594, 0.2905], ["Dy", 0.9958, 0.591, 0.7482], ["O", 0.5856, 0.0646, 0.5018], ["O", 0.5189, 0.9783, 0.774], ["O", 0.0027, 0.1254, 0.3245], ["Dy", 0.8984, 0.6812, 0.6261], ["O", 0.812, 0.4733, 0.6843], ["O", 0.1354, 0.8368, 0.7681], ["Dy", 0.4656, 0.432, 0.2793], ["O", 0.7644, 0.5271, 0.5641], ["Zr", 0.276, 0.1162, 0.6628], ["Dy", 0.8754, 0.4419, 0.5217], ["O", 0.9605, 0.5261, 0.313], ["Zr", 0.7776, 0.0626, 0.3221], ["O", 0.8301, 0.6546, 0.7655], ["Zr", 0.6197, 0.7587, 0.3974], ["O", 0.4258, 0.5164, 0.7043], ["Zr", 0.416, 0.1007, 0.3362], ["O", 0.4489, 0.3125, 0.3505], ["O", 0.8666, 0.1249, 0.7667], ["O", 0.4624, 0.7885, 0.3715], ["O", 0.204, 0.4412, 0.5073], ["O", 0.8496, 0.2721, 0.4679], ["O", 0.3259, 0.2458, 0.4707], ["O", 0.7016, 0.1573, 0.646], ["O", 0.2355, 0.66, 0.7928], ["Dy", 0.814, 0.0564, 0.4859], ["O", 0.6468, 0.9092, 0.2739], ["Dy", 0.1505, 0.3455, 0.5857], ["O", 0.9458, 0.5337, 0.8425], ["Zr", 0.3319, 0.8595, 0.7426], ["Dy", 0.4281, 0.6355, 0.5133], ["Zr", 0.3821, 0.5706, 0.7707], ["O", 0.2187, 0.1895, 0.6009], ["O", 0.44, 0.6027, 0.233], ["Dy", 0.1473, 0.7555, 0.2981], ["O", 0.4543, 0.0969, 0.4154], ["Zr", 0.8736, 0.3332, 0.6594], ["O", 0.6249, 0.324, 0.4756], ["Dy", 0.1404, 0.7692, 0.4768], ["Dy", 0.5354, 0.4274, 0.425], ["O", 0.6536, 0.6037, 0.6427], ["Zr", 0.0557, 0.2523, 0.7402], ["Zr", 0.7099, 0.6797, 0.8192], ["O", 0.8727, 0.2497, 0.2816], ["O", 0.0394, 0.158, 0.5302], ["O", 0.0868, 0.6862, 0.6734], ["O", 0.2598, 0.9673, 0.5225], ["Zr", 0.1125, 0.0795, 0.2685], ["Zr", 0.9916, 0.8928, 0.75], ["O", 0.6341, 0.1536, 0.3345], ["O", 0.4828, 0.2205, 0.2605], ["O", 0.5615, 0.537, 0.5102], ["Dy", 0.092, 0.3649, 0.3073], ["O", 0.3721, 0.9116, 0.3086], ["Zr", 0.0945, 0.0032, 0.5456], ["O", 0.0002, 0.1189, 0.4318], ["O", 0.4452, 0.8286, 0.5925], ["O", 0.6803, 0.8908, 0.6893], ["Dy", 0.6084, 0.4725, 0.7127], ["Zr", 0.8999, 0.5967, 0.3802], ["H", 0.1055, 0.8872, 0.2068], ["H", 0.4623, 0.1644, 0.2289], ["H", 0.3706, 0.586, 0.2065], ["H", 0.3119, 0.8297, 0.2133], ["H", 0.9392, 0.455, 0.8615], ["H", 0.8879, 0.5652, 0.8619], ["H", 0.2031, 0.6589, 0.8283], ["H", 0.7468, 0.6005, 0.9193]]}, "definitions": "The barrier for holes is the channel's valence edge less the insulator's, and that for electrons is the insulator's conduction edge less the channel's. By our own rule, the glass's valence edge passes over one filled level for every 20 anions, which in oxides usually puts it 0.2 to 0.7 eV under the highest, and with nitrogen can put it further. Its conduction edge passes over up to as many empty levels that are spread over fewer than ten atoms.", "run_times": ["r²SCAN and HSE06 on the channel in our DFT code, 2 runs (3 to 12 atoms): 8 to 30 s each on 16 vCPUs (AMD EPYC, Intel Xeon).", "melt, quench and vibrations of the glass with PET-MAD, 6 runs (99 atoms): 1,645 to 2,192 s each on 4 vCPUs (AMD EPYC).", "r²SCAN relaxation of the glass in our DFT code, 6 runs (99 atoms): 100 to 491 s each on 16 vCPUs (AMD EPYC, Intel Xeon).", "levels of the glass in our DFT code, once with HSE06 and twice with dielectric-dependent PBE0, 6 runs (99 atoms): 226 to 477 s each on 16 vCPUs (AMD EPYC, Intel Xeon).", "melt and quench of the film with PET-MAD, 16 runs (122 atoms): 630 to 2,782 s each on 4 vCPUs (AMD EPYC, Intel Xeon).", "relaxation of the sheet on the film with PET-MAD and D3, 16 runs (158 atoms): 476 to 1,164 s each on 4 vCPUs (AMD EPYC).", "r²SCAN+rVV10 relaxation of the stack in our DFT code, 16 runs (158 atoms): 69 to 206 s each on 16 vCPUs (AMD EPYC, Intel Xeon)."]}